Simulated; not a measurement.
{"material": "amorphous Bi₅₂Ta₄₈ oxide", "family": "optical oxide films and glasses", "design": {"base": "Bi", "second": "Ta", "second_percent": 48, "third": null, "third_percent": 0, "fourth": null, "fourth_percent": 0}, "nominal_atomic_percent": {"Bi": 17.45, "O": 66.44, "Ta": 16.11}, "method": "One cell of this glass, which learned potentials quenched from the melt and DFT then relaxed. One cell's values scatter about the glass's. Springs kept the hot anions from pairing. So fast a quench leaves more disorder than a real glass has, and the composition may really crystallise or unmix. VASP then calculated the cells in r²SCAN+rVV10 at one k-point, without spin. A cell counts as relaxed if no force is over 0.15 eV/Å. A learned potential proposes how the ions follow a strain or a field, and directions in which it slides are pinned. That can leave one cell's modulus a fifth too high. The moduli are Voigt's averages, an upper bound. Neighbours are counted within 1.32 times the cation's usual distance to its three nearest anions, and their means are over the cations. The mean bond length averages each kind of bond's median. The formation energy is from the elements' crystals and molecules, whose runs had their own cutoff and k-meshes, with no correction. The electrons' responses are plain r²SCAN's. The spectrum is of independent electrons on a finer mesh, with the empty bands raised by HSE06's shift. Tauc's line is fitted where α is 30,000 to 200,000 per cm, and no gap is given where it ends well below the cells' lowest transitions. The index is at 633 nm, from ε∞ in a finite field, with that spectrum's dispersion.", "check_against_measurements": {"summary": "Against measurements on dense films and bulk glasses of oxides and oxynitrides, this method's mean error, and its root-mean-square error in a change, were: density 1% low and 5% (45 cases); Young's modulus 18% low and 21% (29 cases); index 1% high and 3% (34 cases); dielectric constant κ 3% low and 37% (76 cases); Tauc gap 13% low and 23% (31 cases, and 1 with no value). Over amorphous materials of all sorts, they were 1% high and 2% for 50 bond lengths, and 1% high and 13% for 53 coordination numbers. No formation energy or thermal conductivity was compared.", "properties": {"density": {"bar": "met", "least_change_taken_as_resolved": "12%"}, "Young's modulus": {"bar": "missed, with an error in a change of 21% (23% among films), against a bar of 11% and 64% for predicting no change", "least_change_taken_as_resolved": "26%"}, "refractive index": {"bar": "missed, with an error in a change of 4.1% among films, against a bar of 3.5% and 19% for predicting no change", "least_change_taken_as_resolved": "7%"}, "dielectric constant κ": {"bar": "missed, with an error in a change of 37% (45% among films), against a bar of 15% and 90% for predicting no change", "least_change_taken_as_resolved": "57%"}, "Tauc gap": {"bar": "missed, with an error in a change of 23%, against a bar of 9% and 39% for predicting no change", "least_change_taken_as_resolved": "26%"}, "mean bond length": {"bar": "missed, with an error in a change of 2.7% among films, against a bar of 2% and 22% for predicting no change", "least_change_taken_as_resolved": "4%"}, "mean coordination number": {"bar": "missed, with an error in a change of 13% (15% among films), against a bar of 10% and 69% for predicting no change", "least_change_taken_as_resolved": "17%"}}}, "atoms_in_the_cell": {"Bi": 17, "O": 68, "Ta": 17}, "density_g_per_cm3": 8.449, "youngs_modulus_gpa": 65.215, "mean_coordination": 5.824, "mean_bond_length_angstrom": 2.16, "formation_energy_ev_per_atom": -2.345, "bulk_modulus_gpa": 47.699, "shear_modulus_gpa": 25.632, "failures": [], "structure_from_the_learned_potential": {"cubic_cell_side_angstrom": 11.659, "positions_angstrom": {"Bi": [[11.341, 3.852, 0.867], [10.91, 10.726, 0.222], [8.487, 6.971, 5.639], [5.778, 10.989, 11.632], [4.48, 3.726, 8.493], [0.286, 0.753, 3.579], [2.91, 10.014, 4.941], [4.039, 7.647, 11.355], [5.913, 0.5, 3.391], [1.888, 1.449, 11.415], [2.08, 6.894, 7.894], [7.97, 3.374, 9.777], [9.354, 2.297, 6.207], [0.218, 8.372, 2.75], [7.94, 9.759, 8.5], [8.237, 6.88, 0.758], [0.29, 3.098, 8.462]], "O": [[10.13, 7.888, 10.49], [2.138, 6.895, 10.163], [0.562, 9.114, 9.4], [5.813, 7.415, 10.329], [7.114, 1.365, 11.481], [3.708, 9.237, 9.904], [4.628, 9.362, 1.058], [11.544, 5.893, 0.181], [6.213, 1.664, 5.442], [7.79, 11.363, 4.122], [0.322, 0.084, 10.129], [0.706, 3.087, 10.815], [8.88, 8.985, 6.683], [4.505, 3.707, 1.63], [4.737, 7.49, 3.76], [6.727, 6.847, 6.686], [9.227, 0.093, 11.219], [0.381, 9.731, 6.486], [8.644, 5.342, 2.277], [4.85, 0.835, 1.047], [2.374, 11.02, 8.192], [4.753, 10.212, 3.766], [9.149, 8.633, 1.705], [1.374, 4.794, 7.333], [10.193, 10.821, 7.934], [5.076, 11.532, 8.821], [0.715, 10.401, 3.2], [9.565, 11.489, 2.073], [11.292, 3.215, 6.095], [2.408, 2.25, 8.542], [7.248, 2.142, 2.135], [3.885, 2.272, 3.846], [2.111, 6.235, 5.414], [6.18, 2.304, 8.253], [1.933, 0.557, 5.242], [6.911, 4.071, 0.116], [1.875, 2.731, 1.571], [9.937, 9.383, 4.303], [9.197, 5.127, 10.111], [9.648, 2.521, 2.489], [5.895, 9.006, 8.077], [0.564, 0.944, 7.491], [8.907, 3.938, 4.824], [10.509, 0.256, 5.213], [11.132, 5.961, 4.781], [4.653, 2.781, 10.595], [6.486, 4.985, 8.993], [9.507, 6.083, 7.239], [2.196, 8.154, 3.479], [6.463, 3.87, 3.872], [3.994, 4.754, 4.277], [11.573, 6.431, 9.019], [6.354, 7.387, 1.524], [7.268, 8.734, 3.716], [0.844, 8.478, 0.668], [7.36, 11.484, 7.202], [4.208, 11.338, 6.515], [4.2, 6.406, 8.243], [7.978, 7.541, 8.962], [3.989, 2.222, 6.614], [2.567, 5.589, 2.341], [6.844, 10.464, 1.844], [9.539, 2.909, 8.195], [1.421, 3.813, 4.033], [9.573, 2.79, 11.592], [0.3, 0.747, 1.049], [5.448, 4.373, 6.558], [3.335, 8.843, 6.843]], "Ta": [[2.502, 0.976, 7.047], [0.368, 7.38, 10.806], [8.597, 10.038, 3.049], [8.24, 3.727, 3.111], [8.768, 1.401, 0.919], [0.621, 4.767, 5.452], [5.135, 3.347, 5.115], [5.684, 8.757, 2.671], [10.346, 10.233, 6.043], [9.654, 6.547, 9.062], [3.011, 3.598, 2.8], [5.67, 2.748, 0.46], [6.067, 6.745, 8.484], [3.139, 6.493, 3.868], [5.81, 0.811, 7.211], [4.201, 9.877, 8.229], [0.422, 10.746, 8.545]]}}, "structure_relaxed_by_dft": {"cubic_cell_side_angstrom": 11.489, "positions_angstrom": {"Bi": [[11.144, 3.89, 0.952], [10.566, 10.366, 11.429], [8.742, 6.51, 5.161], [5.756, 10.979, 11.427], [4.309, 3.729, 8.504], [11.421, 0.748, 3.279], [2.547, 9.884, 4.683], [4.468, 7.387, 10.921], [5.677, 0.445, 3.498], [1.766, 1.287, 11.365], [2.186, 6.798, 7.801], [7.851, 3.214, 9.604], [8.975, 2.296, 5.946], [11.436, 8.166, 2.721], [7.801, 9.504, 8.332], [8.304, 6.871, 0.594], [0.276, 2.953, 8.423]], "O": [[10.008, 7.728, 10.158], [2.222, 6.739, 10.276], [0.695, 8.996, 9.364], [6.256, 7.549, 9.802], [6.938, 1.558, 11.409], [3.764, 8.886, 9.457], [4.569, 9.191, 0.795], [11.234, 5.968, 0.337], [6.226, 1.801, 5.454], [7.515, 11.017, 4.3], [0.337, 0.149, 9.955], [0.822, 3.1, 10.821], [8.695, 8.968, 6.481], [4.11, 3.691, 1.728], [4.524, 7.135, 3.289], [6.929, 6.422, 6.282], [8.705, 11.412, 11.279], [0.411, 9.62, 6.402], [8.663, 5.646, 2.388], [4.714, 0.962, 1.113], [2.454, 10.815, 7.98], [4.496, 9.881, 3.524], [9.14, 8.69, 1.555], [1.375, 4.629, 7.303], [10.096, 10.572, 7.946], [5.238, 11.162, 8.694], [0.621, 10.235, 3.287], [9.372, 11.46, 2.302], [10.889, 3.262, 6.128], [2.392, 2.193, 8.555], [7.044, 1.936, 2.366], [3.893, 2.207, 3.941], [1.923, 6.238, 5.492], [6.044, 2.294, 8.325], [1.91, 0.699, 5.168], [6.975, 4.107, 1.078], [1.613, 2.351, 1.922], [9.8, 9.245, 4.206], [9.362, 4.878, 9.697], [9.387, 2.705, 2.53], [5.911, 8.737, 7.489], [0.597, 0.932, 7.406], [8.614, 4.317, 4.717], [10.139, 0.362, 5.274], [11.056, 5.978, 4.307], [4.922, 3.215, 10.637], [6.597, 4.913, 8.883], [10.126, 5.902, 6.811], [2.011, 8.043, 3.47], [6.244, 4.016, 3.803], [3.75, 4.687, 4.408], [0.185, 6.341, 8.922], [6.319, 7.349, 1.166], [7.124, 8.418, 3.499], [0.674, 8.581, 0.674], [7.474, 11.473, 7.154], [4.287, 11.286, 6.372], [4.291, 6.306, 8.229], [8.154, 7.255, 8.332], [3.968, 2.321, 6.619], [2.139, 5.342, 2.457], [6.685, 10.387, 1.865], [9.112, 2.547, 8.031], [1.282, 3.685, 4.348], [9.515, 2.631, 11.476], [0.095, 0.49, 1.015], [5.368, 4.455, 6.63], [3.276, 8.651, 6.513]], "Ta": [[2.543, 0.994, 6.89], [0.495, 7.317, 10.703], [8.34, 9.882, 3.082], [7.946, 3.959, 2.89], [8.548, 1.387, 1.043], [0.344, 4.841, 5.558], [5.064, 3.431, 5.155], [5.502, 8.553, 2.477], [10.133, 10.124, 5.997], [9.782, 6.356, 8.716], [2.718, 3.399, 3.039], [5.53, 2.838, 0.811], [6.221, 6.528, 8.019], [2.87, 6.354, 3.821], [5.85, 0.825, 7.185], [4.25, 9.63, 7.85], [0.512, 10.566, 8.369]]}}, "run_times": ["melt and quench on the learned potential PET-MAD-S 1.6 (with VASP's single points, to correct its pressure), 6 runs (101 to 102 atoms): 3,741 to 8,051 s each on 4 vCPUs (AMD EPYC, Intel Xeon).", "r²SCAN+rVV10 relaxation in VASP, 6 runs (101 to 102 atoms): 753 to 2,518 s each on 16 vCPUs (AMD EPYC, Intel Xeon).", "r²SCAN response to a field in VASP, with no result: 4,116 s on 16 vCPUs (Intel Xeon).", "r²SCAN+rVV10 elastic constants in VASP, 6 runs (101 to 102 atoms): 798 to 1,550 s each on 16 vCPUs (AMD EPYC, Intel Xeon).", "HSE06 levels in VASP, 4 runs (101 to 102 atoms): 296 to 462 s each on 16 vCPUs (AMD EPYC, Intel Xeon).", "r²SCAN optical spectrum in VASP, 4 runs (101 to 102 atoms): 510 to 1,076 s each on 16 vCPUs (AMD EPYC, Intel Xeon).", "r²SCAN response to a field in VASP, 3 runs (101 to 102 atoms): 2,957 to 4,947 s each on 16 vCPUs (AMD EPYC).", "r²SCAN response to a field in VASP (again, by damped steps, as the Born charges had missed their sum rule), with no result: 5,445 s on 16 vCPUs (AMD EPYC).", "r²SCAN response to a field in VASP (again, by damped steps, as the Born charges had missed their sum rule), 2 runs (101 atoms): 1,903 to 5,713 s each on 16 vCPUs (AMD EPYC, Intel Xeon).", "r²SCAN+rVV10 force constants in VASP, 2 runs (101 atoms): 392 to 532 s each on 16 vCPUs (Intel Xeon)."]}